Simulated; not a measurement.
{"formula": "As2O3", "space_group": "C2", "property": "one free layer's structure and bands, and the energy to peel it off the crystal", "method": {"name": "r²SCAN+rVV10, with HSE06 for the gap that is marked so", "program": "dft", "known_error": "In our tests its exfoliation energies lay within the wide scatter of measurements for three crystals and 35% under the one measurement for a fourth, the gaps of 11 monolayers were on average a fifth narrower than tunnelling spectra give on a substrate (which itself narrows them), and the ionisation energies of three dichalcogenides were within 0.15 eV of the usual values on a substrate, so that with the narrow gaps their affinities came out 0.4 to 0.6 eV too large, while wide-gap BN's ionisation energy was 1.5 eV too small. Those tests were all without HSE06."}, "notes": ["Here k is in the reciprocal vectors of the layer's cell.", "The layer's values leave out spin–orbit coupling.", "The shortest contact between the crystal's layers is O–O.", "The layer was relaxed with about 14 Å of vacuum between its images, keeping its symmetry, and wasn't tested for distortions or unstable vibrations. Its cell is converged to about 0.3% by its stress, with any steps made between relaxations in fixed cells.", "The space group and the ground state are the bulk crystal's, as are the sizes of the errors in the later notes, though their warnings about the method hold for the layer too.", "The remaining notes are on the crystal's structure and ground state.", "The gap in r²SCAN+rVV10 is typically 20 to 30% too narrow, by our tests."], "caution": "Some of these results are doubtful; see the notes after them.", "structure": {"free_layer": {"layer_group_in_its_standard_setting": "c211", "cell": {"a": 4.469, "b": 4.794, "gamma": 117.78}, "columns": ["element", "x", "y", "height_Å"], "atoms": [["As", 0.9541, 0.6849, -0.813], ["As", 0.2692, 0.3151, 0.813], ["O", 0.5172, 0.4155, -0.707], ["O", 0.9153, 0.0, 0.0], ["O", 0.1017, 0.5845, 0.707]], "relaxed_in": "r²SCAN+rVV10"}, "bulk_crystal": {"cell": {"a": 8.395, "b": 4.463, "c": 5.218, "beta": 122.46}, "sites": [["As", "4c", 0.2197, 0, 0.1869], ["O", "2a", 0, 0.1994, 0], ["O", "4c", 0.1514, 0.7976, 0.8418]], "relaxed_in": "r²SCAN+rVV10", "starting_structure": "a calculated one from the Alexandria database"}}, "values": {"exfoliation_energy_meV_per_Å2": 14.2, "exfoliation_energy_meV_per_atom": 53, "layer_band_gap_eV": 4.5, "layer_gap_is_direct": false, "layer_least_direct_gap_eV": 4.87, "layer_valence_top_at": "Γ", "layer_conduction_bottom_at": "k = (0, 0.5)", "layer_band_gap_hse06_eV": 5.36, "layer_ionisation_energy_eV": 6.28, "layer_electron_affinity_eV": 1.79, "layer_magnetic_order": "none", "layer_thickness_between_outermost_nuclei_Å": 1.63, "layer_strain_when_freed_percent": {"least": 0.1, "greatest": 1.0}, "layer_spacing_in_the_crystal_Å": 4.4, "shortest_contact_between_layers_Å": 3.07}, "ground_state": {"method": "r²SCAN+rVV10", "program": "dft", "energy_above_hull_meV_per_atom": 15, "magnetic_order": "none"}, "notes_on_the_results": {"notes": ["Where the edges lie is less sure than the gap, since other valleys may come close.", "In HSE06, by the DFT code, at the same positions and without spin–orbit coupling, the layer's gap is 5.36 eV, indirect by 0.21 eV. The crystal's gap in HSE06 is 4.52 eV.", "The remaining notes are on the crystal's structure and ground state.", "The crystal's relaxation began in space group P1 with 5 atoms in the primitive cell, and ended within 0.03 Å of the higher symmetry of space group C2.", "The crystal lies 15 meV per atom above another structure of this formula, a measured one (COD 9009693) in space group P2_1/c."]}, "run_times": {"this_property": ["r²SCAN+rVV10 single point, 5 runs (5 atoms): from 8 s (25 k-points, cell with vacuum) to 11 s (150 k-points) on 4 vCPUs (AMD EPYC), summing to 47 s.", "r²SCAN+rVV10 relaxation in a fixed cell, 4 runs (5 atoms, 25 k-points, cell with vacuum, 5 steps): 11 to 12 s each on 4 vCPUs (AMD EPYC), summing to 47 s.", "r²SCAN+rVV10 single point with band energies, 2 runs (5 atoms, 25 k-points, cell with vacuum): 10 s (bands at 10 k-points) and 21 s (bands at 61 k-points) on 4 vCPUs (AMD EPYC).", "HSE06 single point (5 atoms, 30 k-points, cell with vacuum): 7 s on 16 vCPUs (AMD EPYC).", "HSE06 single point with band energies (5 atoms, 80 k-points, bands at 1 k-point): 10 s on 16 vCPUs (AMD EPYC).", "Together these used 13 vCPU-minutes."]}}